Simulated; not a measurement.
{"formula": "SrTe", "space_group": "Fm-3m", "property": "relaxed structure and ground state", "method": {"name": "revPBE+D3", "program": "dft", "in_general": "The crystal is relaxed with density functional theory in a plane-wave PAW code, using revPBE+D3, with spin. That is revPBE, a GGA functional, with the D3(BJ) correction for dispersion forces. DFT starts from a learned potential's guess (PET-MAD or PET-OMat) where that lies near the starting structure, and from the starting structure too where the guess goes far. A few collinear magnetic orders are tried wherever a moment survives, and the relaxation keeps the starting symmetry unless such an order lowers it. All this is at 0 K, for perfectly ordered crystals, without zero-point energy, spin–orbit coupling or a Hubbard U.", "caveats": ["Spin–orbit coupling, which is left out, may narrow this gap. In our tests on 257 tellurides, pooled over methods from PBE and r²SCAN to hybrids and G₀W₀, it took 0.2 eV off the gap in the median, and up to 0.6."]}, "structure": {"cell": {"a": 6.6}, "sites": [["Sr", "4a", 0, 0, 0], ["Te", "4b", 0.5, 0.5, 0.5]], "relaxed_in": "revPBE+D3", "starting_structure": "a calculated one from the Materials Project", "before_relaxation": {"space_group": "Fm-3m", "cell": {"a": 6.712}, "sites": [["Sr", "4a", 0, 0, 0], ["Te", "4b", 0.5, 0.5, 0.5]]}}, "values": {"volume_Å3_per_atom": 35.94, "density_g_per_cm3": 4.97, "formation_energy_eV_per_atom": -1.763, "band_gap_eV": 1.72, "least_direct_gap_eV": 2.47, "magnetic_order": "none"}, "notes_on_the_results": {"notes": ["Relaxed SrTe: space group Fm-3m, 2 atoms in the primitive cell, 35.94 Å³ per atom, 4.97 g/cm³", "Neighbours: Sr has 6 Te at 3.30 Å [SrTe₆ octahedron]. Te has 6 Sr at 3.30 Å.", "Formation energy: −1.763 eV per atom, from fcc Sr (space group Fm-3m) and trigonal Te (space group P3_121).", "Magnetism: no moments survive from a start with parallel spins.", "Band gap (revPBE+D3): 1.72 eV, indirect, from Γ to X. The least direct gap is 2.47 eV, at X. Spin–orbit coupling, which is left out, may narrow this gap. In our tests on 257 tellurides, pooled over methods from PBE and r²SCAN to hybrids and G₀W₀, it took 0.2 eV off the gap in the median, and up to 0.6."]}, "run_times": {"this_calculation": ["revPBE+D3 single point (2 atoms, 5×5×5 k-mesh, spin-polarised): 2 s on 4 vCPUs (Intel Xeon).", "revPBE+D3 relaxation, 2 runs (2 atoms): 3 s (8×8×8 k-mesh, 3 steps) and 4 s (5×5×5 k-mesh, 4 steps) on 4 vCPUs (Intel Xeon).", "revPBE+D3 single point with band energies, 3 runs (2 atoms, 5×5×5 k-mesh): from 1 s (bands at 47 k-points) to 2 s (bands at 6 k-points) on 4 vCPUs (AMD EPYC), summing to 4 s.", "s-dftd3, D3 dispersion energies at several volumes (2 atoms): 1 s on 4 vCPUs (AMD EPYC).", "Together these used 56 vCPU-seconds."]}}